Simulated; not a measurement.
{"formula": "Y3Cu3Sb4", "space_group": "I-43d", "property": "point defect", "of": {"defect": "interstitial H"}, "method": {"name": "HSE06 supercell at one k-point, with the atoms held where r²SCAN left them after a search in PBEsol, and corrected for its size", "program": "VASP 6.6.1, with our DFT code for the band gap and the permittivities, and pydefect 0.10.1 for the correction", "known_error": "Hydrogen's levels were 0.09 eV from measured ones on average in eight semiconductors."}, "notes": ["Charges from +1 to −1 were calculated, in a supercell of 60 atoms whose images lie 9.6 Å apart. There, at one mean-value k-point, away from Γ, VASP relaxed eleven defect structures with PBEsol, and then, with r²SCAN, the best at each charge that the defect held. A relaxation stops, often at its first step in the second functional, once it is predicted to gain under 4 meV more in the first or 8 meV in the second, and that gain is counted. One that runs out of steps may have up to 50 meV left. The size correction (after Kumagai and Oba) uses a static permittivity of 28, from our DFT code's perturbation theory with r²SCAN. That functional gives this crystal a direct gap of only 0.48 eV, so the permittivity is a rough one, from a coarse k-mesh that avoids the points of high symmetry.", "Only its likeliest places were calculated, so a lower one may have been missed. Only the nearest neighbours are listed, so longer bonds may be left out.", "A shallow level's depth isn't the hybrid's own, since the model takes its mass and permittivity from the study in r²SCAN."], "caution": "The crystal's structure or ground state is in some doubt; see the notes after the results.", "values": {"host_band_gap_eV": 0.63, "stable_charges": [1, 0], "transition_levels": [{"charges": "+1/0", "above_valence_band_eV": 0.63, "below_conduction_band_eV": 0.0, "kind": "shallow donor"}]}, "structure": {"cell": {"a": 9.569}, "sites": [["Y", "12a", 0.375, 0, 0.25], ["Cu", "12b", 0.875, 0, 0.25], ["Sb", "16c", 0.0782, 0.0782, 0.0782]], "relaxed_in": "r²SCAN", "starting_structure": "a calculated one from the Materials Project"}, "ground_state": {"method": "r²SCAN", "program": "our DFT code", "energy_above_hull_meV_per_atom": 8, "magnetic_order": "none"}, "notes_on_the_results": {"notes": ["VASP then ran HSE06 on three of the defect's structures and on the perfect cell, with the atoms held. Those are the states that were stable in r²SCAN or might become so, and the hybrid hasn't tested any other charge. The valence-band top is the perfect cell's highest level, moved by r²SCAN's step from its k-point to the true top, and the gap of 0.6 eV is HSE06's by our DFT code. These values leave out spin–orbit coupling, which narrows the ground state's gap by 0.09 eV.", "As the Fermi level rises through the gap, the defect's charge goes from +1 to 0. (+1/0) is shallow: no deeper state of its electron was found, and a hydrogen-like model with a calculated band mass of 0.29 free-electron masses binds it by under 0.01 eV. No negative state was found to be stable in the gap (though the crossing (+1/−1) lies only 0.08 eV inside the conduction band).", "Counting from the valence-band top, the study from r²SCAN's energies, in the same gap, has (+1/0) shallow, under 0.01 eV from the conduction-band bottom by a hydrogen-like model.", "At a charge of +1, it has 1 Sb at 1.83 Å.", "The remaining notes are on the crystal's structure and ground state.", "In r²SCAN, a gap as narrow as this crystal's is often half the real one, or less."]}, "run_times": {"this_property": ["Our DFT code, r²SCAN single point (20 atoms, 3×3×3 k-mesh): 8 s on 4 vCPUs (Intel Xeon 6975P-C).", "Our DFT code, HSE06 single point with band energies (20 atoms, 32 k-points, bands at 1 k-point): 2.5 min on 16 vCPUs (AMD EPYC).", "Our DFT code, r²SCAN single point with band energies (20 atoms, 4×4×4 k-mesh, bands at 4 k-points): 22 s on 4 vCPUs (AMD EPYC).", "Our DFT code, r²SCAN DFPT permittivity and Born charges with their ground state (20 atoms, 3×3×3 k-mesh): 4.9 min on 16 vCPUs (AMD EPYC).", "Our DFT code, r²SCAN DFPT Γ-point phonons with their ground state (20 atoms, 3×3×3 k-mesh): 21 min on 16 vCPUs (AMD EPYC).", "pydefect, finite-size charge corrections, 13 runs: 2 to 3 s each on 4 vCPUs, summing to 31 s.", "Its runs, timed or not, include those on the perfect crystal, and the semilocal search for the defect's structures."]}}